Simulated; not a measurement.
{"formula": "Y3Sn5Bi2", "space_group": "Cmmm", "property": "orbital make-up of the electronic states", "method": {"name": "r²SCAN+rVV10, with Löwdin's projections of the states", "program": "our DFT code", "known_error": "In our tests on 61 crystals, our DFT code and VASP agreed within 0.05 eV on a centre and 1 point on a share nine times in ten, but another choice of orbitals often changes a share by 10 to 60% of itself, and typically moves a centre by 0.1 eV, or by 0.3 for an early metal's d and 0.7 for a metal's p."}, "notes": ["Our DFT code projects the states on free atoms' orbitals, made orthogonal by Löwdin's method, and our own script averages over energy, so counts and shares are approximate.", "A shell's centre is the mean energy of the middle 80% of its filled states, over all its element's atoms, and its marks are the means around their 10% and 90% points. Its count includes its share of the bonds, so a formally empty shell has one too.", "Energies are from the Fermi level, and states are counted down to −17 eV. A shell may have gaps between its marks, so its centre is a mean and needn't be a level. Weight in a distant band can pull a mark far out, and the centre too.", "Densities of states are of both spins, and are converged to about 5%, except beside narrow peaks and in dips. Those at the Fermi level are averaged over about 0.1 eV, so beside a steep edge they take in its tail.", "The rest of the states lies in shells that aren't named, such as most elements' outer s, or in no orbital, as between the atoms. Most metals' empty p shells aren't projected on, so their neighbours' counts and shares take in part of that weight.", "The d shell of Y is wide enough to take in part of the neighbours' states, so its weight in the filled states and at the Fermi level can be too high.", "These states are calculated without spin–orbit coupling, which would split Bi 6p and Sn 5p."], "structure": {"cell": {"a": 4.51, "b": 26.734, "c": 4.456}, "sites": [["Y", "2a", 0, 0, 0], ["Y", "4j", 0, 0.3107, 0.5], ["Sn", "2c", 0.5, 0, 0.5], ["Sn", "4i", 0, 0.2129, 0], ["Sn", "4i", 0, 0.4036, 0], ["Bi", "4j", 0, 0.0961, 0.5]], "relaxed_in": "r²SCAN+rVV10", "starting_structure": "a calculated one, made by putting other elements into a structure from the Materials Project or the Crystallography Open Database and relaxing it with the learned potential PET-OMat"}, "values": {"filled_shells": {"Y 4d": {"electrons_per_atom": 2.2, "centre_eV": -2.46, "lower_mark_eV": -7.5, "upper_mark_eV": -0.5}, "Sn 5s": {"electrons_per_atom": 1.5, "centre_eV": -7.26, "lower_mark_eV": -9.5, "upper_mark_eV": -2.7}, "Sn 5p": {"electrons_per_atom": 2.6, "centre_eV": -2.86, "lower_mark_eV": -7.2, "upper_mark_eV": -0.9}, "Bi 6s": {"electrons_per_atom": 1.7, "centre_eV": -11.18, "lower_mark_eV": -12.4, "upper_mark_eV": -5.1}, "Bi 6p": {"electrons_per_atom": 3.2, "centre_eV": -3.28, "lower_mark_eV": -7.4, "upper_mark_eV": -0.9}}, "states_at_the_fermi_level_per_eV_per_atom": 0.42, "mean_states_per_eV_per_atom_in_ranges_from_the_fermi_level": {"−1.5 to 0 eV": 0.46, "−0.3 to 0 eV": 0.4, "0 to 0.3 eV": 0.49, "0 to 1.5 eV": 0.54}, "shares_at_the_fermi_level_percent": {"Sn 5p": 37, "Y 4d": 35, "Bi 6p": 15, "Sn 5s": 5, "Bi 6s": 3, "the rest": 5}, "states_at_the_fermi_level_per_eV_per_atom_of_its_element": {"Y 4d": 0.49, "Sn 5s": 0.044, "Sn 5p": 0.31, "Bi 6s": 0.066, "Bi 6p": 0.31}}, "ground_state": {"method": "r²SCAN+rVV10", "program": "our DFT code", "energy_above_hull_meV_per_atom": 93, "magnetic_order": "none"}, "notes_on_the_results": {"notes": ["Within 1.5 eV of the Fermi level the density of states, per eV and atom and averaged over about 0.1 eV, is highest (0.73) at the lower end of that range. Within 1.5 eV of the Fermi level it is lowest (0.36) at −0.50 eV."]}, "run_times": {"this_property": ["Our DFT code, r²SCAN+rVV10 single point with density of states (10 atoms, 8×8×8 k-mesh, 15×15×15 k-mesh for the density of states): 82 s on 16 vCPUs (Intel Xeon)."]}}